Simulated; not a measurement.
{"formula": "FePd2Te2", "space_group": "Ibam", "property": "relaxed structure and formation energy", "method": {"name": "r²SCAN", "program": "dft", "known_error": "On layered and molecular crystals in our tests, it missed measured formation enthalpies by 0.09 eV per atom on average, and without dispersion forces made volumes 4% too large. Its competing phases and elements may have used any of our builds. Put on one zero, their energies agreed within 0.13 meV per atom in nine of ten, but about one magnetic run in fifty ended in another state."}, "notes": ["A learned potential took the relaxation's first steps, and DFT finished it. No distortion of lower symmetry was looked for, except any that an order of spins or orbitals brings, so the crystal may be unstable against one.", "The values with spin–orbit coupling rest on a further run, with no atom moved and the spins started along c. All the others leave it out.", "The hull is built from a list of measured and predicted phases of these elements, in the same method. Most of those were relaxed by a learned potential and then loosely by DFT, which in a few left the potential's cell as it was.", "In our tests the cohesive energies of 22 transition metals missed by 0.4 eV per atom on average, and a compound carries its elements' errors in proportion.", "The states at the Fermi level are averaged over about 0.1 eV.", "r²SCAN can give a metal moments that are too large, or that the real one lacks, and can choose the wrong order.", "r²SCAN puts the magnetic metals Cr, Fe and Co too low in energy beside many of their compounds, so this crystal's energy above the hull may be too high."], "caution": "Some of these results are doubtful; see the notes after them.", "values": {"formation_energy_eV_per_atom": -0.226, "energy_above_hull_meV_per_atom": 75, "cohesive_energy_eV_per_atom": 3.71, "band_gap_eV": 0.0, "states_at_fermi_level_per_eV_per_atom": 0.43, "unenhanced_sommerfeld_coefficient_mJ_per_K2_per_mol_of_atoms": 1.0, "density_g_per_cm3": 7.9, "volume_Å3_per_atom": 22.01, "magnetic_order": "ferromagnetic", "kind_of_order_is_decided_in_this_method": true, "net_moment_μB_per_formula_unit": 2.88, "formation_energy_with_spin_orbit_eV_per_atom": -0.218, "band_gap_with_spin_orbit_eV": 0.0, "states_at_fermi_level_with_spin_orbit_per_eV_per_atom": 0.44, "dimensions_of_bonding": 2, "is_polar": false, "nearest_neighbours_Å": {"Fe–Fe": 2.4, "Pd–Te": 2.68}, "neighbours": {"Fe": "2 Fe at 2.40 Å (180° apart), 4 Te at 2.72 Å and 4 Pd at 2.78 Å", "Pd": "3 Te (1 at 2.68 and 2 at 2.69 Å), 2 Fe at 2.78 Å and 3 Pd (1 at 2.80 and 2 at 2.94 Å) [1 more Te at 3.21 Å]", "Te": "3 Pd (1 at 2.68 and 2 at 2.69 Å) and 2 Fe at 2.72 Å"}, "lowest_mixture_of_other_formulas": [{"formula": "Pd3Te2", "space_group": "R32", "share_of_atoms": 0.667, "formation_energy_eV_per_atom": -0.398, "structure_is_from": "OQMD"}, {"formula": "FeTe", "space_group": "Cmme", "share_of_atoms": 0.267, "formation_energy_eV_per_atom": -0.134, "structure_is_from": "the Materials Project"}, {"formula": "Fe", "share_of_atoms": 0.067}], "energy_above_that_mixture_meV_per_atom": 75}, "structure": {"cell": {"a": 6.198, "b": 14.793, "c": 4.801}, "sites": [["Fe", "4a", 0, 0, 0.25], ["Pd", "8j", 0.1367, 0.4249, 0], ["Te", "8j", 0.2288, 0.1344, 0]], "relaxed_in": "r²SCAN", "before_relaxation": {"source": "a calculated one from the Open Quantum Materials Database", "space_group": "Ibam", "cell": {"a": 6.249, "b": 11.276, "c": 5.275}, "sites": [["Fe", "4a", 0, 0, 0.25], ["Pd", "8j", 0.1309, 0.3956, 0], ["Te", "8j", 0.2104, 0.1468, 0]]}}, "notes_on_the_results": {"notes": ["The crystal's relaxation moved far from the starting structure.", "Through its 4 Te, Fe shares edges with 2 Fe, and corners with 12 Pd. Through its 3 Te, Pd shares edges with 2 Pd, and corners with 6 Fe and 2 Pd (Pd–Te–Pd 127°).", "The strongest bonds, judged by their lengths, form layers, and the shortest contact between those is Te–Te at 4.19 Å.", "The formation energy is relative to ferromagnetic bcc Fe, fcc Pd (ferromagnetic in r²SCAN, unlike the real metal; the moments lower that metal by about 10 meV per Pd atom) and trigonal Te.", "Another structure of this formula, one built by analogy in space group Ibam too but 12% smaller in volume, lies 11 meV per atom above the crystal."]}, "run_times": {"relaxation_and_ground_state": ["The learned potential PET-OMat, first guess at the structure, which DFT may not use (10 atoms): 10 s on 4 vCPUs (AMD EPYC).", "r²SCAN single point, 7 runs (10 atoms): from 11 s (48 k-points, spin-polarised) to 41 s (256 k-points, spin-polarised, light settings) on 4 vCPUs (AMD EPYC), summing to 2.8 min.", "r²SCAN single point, 13 runs (spin-polarised): from 12 s (10 atoms, 240 k-points, light settings) to 44 s (20 atoms, 120 k-points, light settings) on 16 vCPUs (AMD EPYC), summing to 5.7 min.", "r²SCAN relaxation, 10 runs (spin-polarised): from 17 s (10 atoms, 200 k-points, 7 steps) to 6.8 min (20 atoms, 100 k-points, 15 steps) on 16 vCPUs (AMD EPYC), summing to 21 min.", "r²SCAN single point with band energies (10 atoms, 384 k-points, bands at 220 k-points, spin-polarised): 37 s on 16 vCPUs (AMD EPYC).", "r²SCAN single point with density of states (10 atoms, 100 k-points, 800-point k-mesh for the density of states, spin-polarised): 19 s on 16 vCPUs (AMD EPYC).", "r²SCAN+SOC single point with density of states (10 atoms, 100 k-points, 800-point k-mesh for the density of states): 55 s on 16 vCPUs (AMD EPYC).", "Together these used 7.9 vCPU-hours."]}}